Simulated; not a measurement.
{"formula": "LaSbO4", "space_group": "P2_1/c", "property": "refractive index and optical absorption", "method": {"name": "r²SCAN by independent particles, moved to HSE06's gap, without excitons, local fields, phonons or spin–orbit coupling", "program": "dft", "known_error": "In our tests on 54 crystals with direct gaps over 1.2 eV, it missed the refractive index measured below the gap by 3% on average, while Abbe numbers were about a quarter too high, and absorption near the edge was often only half the measured."}, "notes": ["If p, d or f levels of Sb form a band edge, spin–orbit coupling mixes them, which can brighten a weak or forbidden transition, though not one that parity forbids, and can shrink the spread between polarisations. r²SCAN misplaces the f levels of La, so the transitions from or to them are unreliable.", "The remaining notes are on the crystal's structure and ground state.", "A crystal with this formula and space group has been made, but this one began from another, predicted structure, and needn't have the same arrangement of atoms.", "The gap in r²SCAN is typically 20 to 30% too narrow, by our tests."], "values": {"refractive_index_at_long_wavelengths": 1.97, "electronic_permittivity": 3.89, "refractive_index_at_589_nm": 2.01, "refractive_index_at_589_nm_by_polarisation": {"along a": 1.98, "perpendicular to the ab plane": 2.02, "along b": 2.03}, "birefringence_at_long_wavelengths": 0.044, "birefringence_at_589_nm": 0.044, "abbe_number": 36, "onset_of_direct_absorption_at_1_per_μm_eV": 4.39, "onset_above_band_gap_eV": 0.34, "onset_of_direct_absorption_at_10_per_μm_eV": 4.93, "direct_absorption_at_589_nm_per_μm": 0, "efficiency_of_an_ideal_solar_cell_0.5_μm_thick_by_direct_absorption_percent": 0.0}, "structure": {"cell": {"a": 7.731, "b": 5.602, "c": 7.785, "beta": 101.72}, "sites": [["La", "4e", 0.1556, 0.2299, 0.404], ["Sb", "4e", 0.3352, 0.7342, 0.2016], ["O", "4e", 0.122, 0.5266, 0.1728], ["O", "4e", 0.1701, 0.5038, 0.6363], ["O", "4e", 0.3319, 0.6567, 0.9488], ["O", "4e", 0.4444, 0.083, 0.7882]], "relaxed_in": "r²SCAN", "starting_structure": "a calculated one from the Alexandria database"}, "ground_state": {"method": "r²SCAN", "program": "dft", "energy_above_hull_meV_per_atom": 0, "magnetic_order": "none"}, "notes_on_the_results": {"notes": ["Every transition is moved up by 1.00 eV, which makes the least direct gap 4.09 eV, as in HSE06. The band gap in HSE06 is 4.05 eV, and without phonons nothing is absorbed between the two.", "The transition across r²SCAN's least direct gap, at Γ, is weak: its Kane energy 2|p|²/m is 0.22 eV, as a mean over polarisations. That is summed over the 2 transitions within about 0.03 eV of the lowest. The first transition at that point whose mean Kane energy is 1 eV or more lies 0.45 eV higher.", "Some polarisation reaches 1 per μm at 4.22 eV, and at 4.49 eV all of them do, a spread of 0.27 eV. The first polarisation lies along b and the last nearly perpendicular to the bc plane, 90° apart.", "Up to 11 eV, the mean ε₂, smoothed by 0.1 eV, has a peak of 6.0 at 10.1 eV.", "The onsets share the error of HSE06's gap. In our tests on crystals other than halides to which it gave 4 to 6 eV, HSE06 missed 14 measured band gaps by 0.4 eV on average, nearly always too narrow, and 28 edges of absorption by as much, either way."]}, "run_times": {"this_property": ["HSE06 single point with band energies (24 atoms, 18 k-points, bands at 7 k-points): 25 s on 16 vCPUs (AMD EPYC).", "r²SCAN single point with independent-particle optics (24 atoms, 54 k-points, 220 bands, k·p interpolation between the k-points): 2.4 min on 4 vCPUs (AMD EPYC).", "r²SCAN single point with independent-particle optics (24 atoms, 54 k-points, 1 k-point for the optics, 86 empty bands): 36 s on 4 vCPUs (AMD EPYC).", "Together these used 18 vCPU-minutes."]}}